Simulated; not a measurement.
{"formula": "Cs2ThCl6", "space_group": "P-3m1", "property": "band gap", "method": {"name": "HSE06, without phonons or spin–orbit coupling, but for the values that name the coupling", "program": "dft"}, "notes": ["The change that spin–orbit coupling makes to the gap is from HSE06 made self-consistent with it.", "The remaining notes are on the crystal's structure and ground state.", "A real form can lie above another if it is made at high pressure or temperature. DFT can also misrank two forms, as r²SCAN puts rutile above anatase, and hcp Co above bcc."], "caution": "The crystal's structure or ground state is in some doubt; see the notes after the results.", "structure": {"cell": {"a": 7.541, "c": 5.972}, "sites": [["Cs", "2d", "1/3", "2/3", 0.2624], ["Th", "1a", 0, 0, 0], ["Cl", "6i", 0.1718, 0.8282, 0.754]], "relaxed_in": "r²SCAN+rVV10", "starting_structure": "a measured one from the Crystallography Open Database"}, "values": {"band_gap_eV": 6.34, "gap_type": "direct", "valence_top_at": "Γ", "conduction_bottom_at": "Γ", "least_direct_gap_eV": 6.34, "band_gap_with_spin_orbit_eV": 6.29, "least_direct_gap_with_spin_orbit_eV": 6.29}, "ground_state": {"method": "r²SCAN+rVV10", "program": "dft", "energy_above_hull_meV_per_atom": 14, "band_gap_eV": 5.2, "band_gap_with_spin_orbit_eV": 5.15, "magnetic_order": "none"}, "notes_on_the_results": {"notes": ["The remaining notes are on the crystal's structure and ground state.", "The crystal lies 14 meV per atom above another structure of this formula, one from our own calculations in space group C2/c."], "on_the_method": {"known_error": "In our tests on 19 halides to which it gave over 6 eV, HSE06 was 2 eV narrower than the measured gap on average."}}, "run_times": {"this_property": ["HSE06 single point with band energies (9 atoms, 36 k-points, bands at 4 k-points): 15 s on 16 vCPUs (AMD EPYC).", "HSE06 single point (9 atoms, 18 k-points): 7 s on 16 vCPUs (AMD EPYC).", "HSE06+SOC single point (9 atoms, 18 k-points): 26 s on 16 vCPUs (AMD EPYC).", "Together these used 13 vCPU-minutes."]}}